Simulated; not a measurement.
{"formula": "In4GeSb2Te", "space_group": "I-42m", "property": "effective masses", "method": {"name": "r²SCAN+rVV10 without spin–orbit coupling or phonons, as the bare bands' conductivity masses, averaged over each edge's carriers at 300 K", "program": "The DFT code and BoltzTraP2 26.3.1"}, "notes": ["A carrier's mass is the harmonic mean over directions.", "The distance to the next band is the least at one k-point, among the states within 0.1 eV of the edge.", "A density-of-states mass gives the effective density of states at 300 K, and can lie under the conductivity mass where a band isn't parabolic.", "Spin–orbit coupling on its heavy atoms can change the masses markedly.", "Spin–orbit coupling splits a degenerate valence top, and can make the holes' density-of-states mass lighter.", "The remaining notes are on the crystal's structure and ground state.", "Without spin–orbit coupling, a narrow gap in r²SCAN+rVV10 of a compound of Sb, Te, Hg or Tl can be too wide as well as too narrow.", "With spin–orbit coupling a gap in r²SCAN+rVV10 is usually too narrow, so it needn't be nearer the real one than the gap without."], "caution": "Some of these results are doubtful; see the notes after them.", "values": {"electron_mass_mₑ": 0.02, "electron_masses_by_direction_mₑ": {"in the ab plane": 0.019, "along c": 0.022}, "electron_density_of_states_mass_mₑ": 0.016, "effective_density_of_conduction_states_at_300_K_per_cm3": 5.1e+16, "conduction_bottom_at": "Γ", "distance_to_the_next_conduction_band_eV": 1.29, "hole_mass_mₑ": 0.35, "hole_masses_by_direction_mₑ": {"in the ab plane": 0.34, "along c": 0.38}, "hole_density_of_states_mass_mₑ": 0.92, "effective_density_of_valence_states_at_300_K_per_cm3": 2.2e+19, "valence_top_at": "Γ", "distance_to_the_next_valence_band_eV": 0.0}, "structure": {"cell": {"a": 6.443, "c": 12.898}, "sites": [["In", "8i", 0.2283, 0.2283, 0.1226], ["Ge", "2a", 0, 0, 0], ["Sb", "4d", 0, 0.5, 0.25], ["Te", "2b", 0, 0, 0.5]], "relaxed_in": "r²SCAN+rVV10", "starting_structure": "a calculated one from the Materials Project"}, "ground_state": {"method": "r²SCAN+rVV10", "program": "dft", "energy_above_hull_meV_per_atom": 6, "magnetic_order": "none"}, "notes_on_the_results": {"notes": ["Two bands meet at the valence top.", "Spin–orbit coupling may invert these bands, which would make these masses false."], "on_the_method": {"known_error": "Spin–orbit coupling takes much of this crystal's gap, so these masses can be far off, which our tests don't cover."}}, "run_times": {"this_property": ["r²SCAN+rVV10 single point with band energies (8 atoms, 5×5×5 k-mesh, bands at 27 k-points): 24 s on 4 vCPUs (AMD EPYC).", "r²SCAN+rVV10 single point with band energies, 5 runs (8 atoms, 5×5×5 k-mesh): from 19 s (bands at 105 k-points) to 31 s (bands at 239 k-points) on 16 vCPUs, summing to 2.2 min.", "BoltzTraP2, band interpolation and Boltzmann transport (8 atoms, 4 bands, 596 irreducible k-points): 10 s on 4 vCPUs (AMD EPYC).", "Together these used 37 vCPU-minutes."]}}